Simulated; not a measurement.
{"formula": "GdLuCu2Ge2", "space_group": "P3m1", "property": "Bader charges", "method": {"name": "r²SCAN, with Bader's analysis of the density", "program": "our DFT code", "known_error": "In our tests on over 100 crystals, our DFT code's and VASP's mean charges of an element differed by 0.01 e in the median, and by about 0.3 e at most, in perchlorates, where our DFT code's match a calculation with all the electrons."}, "notes": ["Sites are numbered by element in the order of the structure's list, and are given only where an element's atoms differ by 0.05 e or more.", "A Bader charge is not an oxidation state: in a salt it's usually smaller, and in an alloy it also counts how the atoms share the space.", "Our own script averages the atoms' charges, and gives any maximum of the density on a bond between two like atoms of a non-metal or metalloid to those atoms.", "Electrons between the atoms, as in an electride, count as an atom's unless the density has a maximum there.", "The remaining notes are on the crystal's structure and ground state.", "r²SCAN can choose the wrong magnetic order in a metal."], "caution": "The crystal's structure or ground state is in some doubt; see the notes after the results.", "values": {"mean_charges_e": {"Gd": 1.56, "Lu": 1.65, "Cu": -0.47, "Ge": -1.13}, "charges_of_unlike_sites_e": {"Cu1": -0.5, "Cu2": -0.45}, "mean_basin_volumes_Å3": {"Gd": 17.7, "Lu": 14.5, "Cu": 16.3, "Ge": 23.2}}, "structure": {"cell": {"a": 4.21, "c": 7.245}, "sites": [["Gd", "1a", 0, 0, 0], ["Lu", "1a", 0, 0, 0.498], ["Cu", "1b", "1/3", "2/3", 0.2972], ["Cu", "1c", "2/3", "1/3", 0.7571], ["Ge", "1b", "1/3", "2/3", 0.7178], ["Ge", "1c", "2/3", "1/3", 0.2358]], "relaxed_in": "r²SCAN", "starting_structure": "a calculated one from the Open Quantum Materials Database"}, "ground_state": {"method": "r²SCAN", "program": "our DFT code", "energy_above_hull_meV_per_atom": 0, "magnetic_order": "antiferromagnetic", "kind_of_order_is_decided_in_this_method": false}, "notes_on_the_results": {"notes": ["The remaining notes are on the crystal's structure and ground state.", "The magnetic order is undecided, since the lowest states are too close to rank with confidence."]}, "run_times": {"this_property": ["Our DFT code, r²SCAN single point with Bader charges (12 atoms, 588 k-points, spin-polarised): 2.1 min on 16 vCPUs (Intel Xeon)."]}}